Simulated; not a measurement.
{"formula": "Ce2PaO6", "space_group": "Immm", "property": "band gap", "method": {"name": "HSE06, without phonons or spin–orbit coupling", "program": "dft", "known_error": "In our tests HSE06 and r²SCAN disagreed on which magnets are half-metals, as on Co₂MnSi and Co₂FeSi, and we have no test of one spin's gap against measurement."}, "notes": ["HSE06 exaggerates a metal's splitting of the spins, and can make a half-metal of one that really has no such gap, or no moments.", "The calculation keeps the crystal's symmetry, so it could miss a gap that needs orbitals or charges to order, or atoms to pair.", "The remaining notes are on the crystal's structure and ground state.", "Few compounds of Pa have been made, so a missing competing phase is likelier than usual.", "r²SCAN leaves the 4f electron of trivalent Ce at the Fermi level, which can make an insulator a metal. A partly filled 4f shell has several states in r²SCAN, and a calculation can end in one that is up to 0.1 eV per atom above the lowest.", "Without a U, r²SCAN can turn an insulating oxide or halide with moments into a metal.", "r²SCAN can give a metal moments that are too large, or that the real one lacks, and can choose the wrong order."], "caution": "The crystal's structure or ground state is in some doubt; see the notes after the results.", "values": {"band_gap_eV": 0.0, "gap_of_one_spin_eV": 4.76, "sizes_of_the_largest_moments_within_atomic_spheres_μB": {"Ce": 0.5}}, "structure": {"cell": {"a": 3.888, "b": 5.48, "c": 11.498}, "sites": [["Ce", "4i", 0, 0, 0.3331], ["Pa", "2a", 0, 0, 0], ["O", "4h", 0, 0.2641, 0.5], ["O", "8l", 0, 0.243, 0.1598]], "relaxed_in": "r²SCAN", "starting_structure": "a calculated one from the Alexandria database"}, "ground_state": {"method": "r²SCAN", "program": "dft", "energy_above_hull_meV_per_atom": 0, "band_gap_eV": 0.0, "band_gap_with_spin_orbit_eV": 0.0, "magnetic_order": "ferromagnetic", "kind_of_order_is_decided_in_this_method": false}, "notes_on_the_results": {"notes": ["It is a half-metal in HSE06: the minority spin has a gap of 4.76 eV, with the Fermi level about 2.8 eV above the gap's lower edge.", "In r²SCAN it is a half-metal too.", "The remaining notes are on the crystal's structure and ground state.", "The magnetic order is undecided, since the lowest states are too close to rank with confidence.", "Spin–orbit coupling takes the ground state's density of states at the Fermi level from 0.52 to 0.77 per eV per atom. So large a change may come from a sharp peak, and is then unreliable."]}, "run_times": {"this_property": ["HSE06 single point with band energies, 2 runs (9 atoms, 135 k-points, bands at 14 k-points, spin-polarised): 6.2 to 9.4 min each on 16 vCPUs (Intel Xeon).", "PBEsol+U single point, 3 runs (9 atoms, 32 k-points, spin-polarised): 9 to 18 s each on 4 vCPUs (Intel Xeon), summing to 38 s.", "PBEsol+U search for the lowest filling of the orbitals (9 atoms, 32 k-points, spin-polarised, light settings): 40 s on 4 vCPUs (Intel Xeon).", "Together these used 4.2 vCPU-hours."]}}